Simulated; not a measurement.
{"formula": "Y3NiGa5", "space_group": "P-62m", "property": "electric field gradients and quadrupole couplings", "method": {"name": "r²SCAN", "program": "our DFT code", "known_error": "In our tests on 74 crystals, 83 quadrupole couplings of various elements lay typically 10% from the measured ones, and within 25% four times in five, though small ones can be far off."}, "notes": ["The gradients are for atoms at rest. Vzz is the tensor's principal value of largest size. A coupling is the size of eQVzz/h, for the isotope's tabulated quadrupole moment Q (Stone, IAEA, INDC(NDS)-0833, 2021). A site's number counts its element's sites in the structure's order.", "The gradient at Ni is less sure than the known error says. In our repeats of gradients over 0.3 × 10²¹ V/m² that passed our other checks, our DFT code's and VASP's sizes differed by over a quarter at 17 of 48 sites of Ni and 12 of 44 of Ir, against 4% of all others."], "caution": "Some of these results are doubtful; see the notes after them.", "structure": {"cell": {"a": 6.872, "c": 4.206}, "sites": [["Y", "3f", 0.4038, 0, 0], ["Ni", "1a", 0, 0, 0], ["Ga", "2d", "1/3", "2/3", 0.5], ["Ga", "3g", 0.7659, 0, 0.5]], "relaxed_in": "r²SCAN", "starting_structure": "a calculated one from the Open Quantum Materials Database"}, "values": {"sites": {"Y": {"Vzz_1e21_V_per_m2": -4.92, "asymmetry": 0.03}, "Ni": {"Vzz_1e21_V_per_m2": 3.11, "asymmetry": 0.0, "isotope": "61Ni", "quadrupole_coupling_size_MHz": 12.2, "highest_NQR_line_MHz": 6.08}, "Ga1": {"Vzz_1e21_V_per_m2": -9.53, "asymmetry": 0.0, "Vzz_axis": "along c", "isotope": "69Ga", "quadrupole_coupling_size_MHz": 39.4, "highest_NQR_line_MHz": 19.7}, "Ga2": {"Vzz_1e21_V_per_m2": -5.8, "asymmetry": 0.44, "Vzz_axis": "along c", "isotope": "69Ga", "quadrupole_coupling_size_MHz": 24.0, "highest_NQR_line_MHz": 12.4}}}, "ground_state": {"method": "r²SCAN", "program": "our DFT code", "energy_above_hull_meV_per_atom": 12, "magnetic_order": "none"}, "notes_on_the_results": {"notes": ["By Löwdin's projections, Ga1's p orbital along the axis of Vzz holds 0.98 electrons, and the two across it 0.74 each on average; Ga2's p orbital along the axis of Vzz holds 0.94 electrons, and the two across it 0.71 each on average. These counts move charge from anions to cations, so they compare only between sites with like neighbours, and to about 0.03 electron. In our tests such counts followed large changes of a gradient, but not always those of about 10%.", "At Y and Ni, a coarser mesh of k-points may change the gradient by up to a quarter, or by 0.04 × 10²¹ V/m² where it is small."]}, "run_times": {"this_property": ["Our DFT code, r²SCAN single point with electric field gradients (9 atoms, 2,880 k-points): 20 s on 16 vCPUs (AMD EPYC).", "Our DFT code, r²SCAN single point with electric field gradients (9 atoms, 1,500 k-points): 48 s on 4 vCPUs (AMD EPYC).", "Our DFT code, r²SCAN single point (9 atoms, 588 k-points): 33 s on 4 vCPUs (AMD EPYC).", "Together these used 11 vCPU-minutes."]}}